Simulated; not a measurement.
{"formula": "K2(N3)Br", "space_group": "P4/mbm", "property": "spin–orbit splittings at the band edges", "method": {"name": "r²SCAN with spin–orbit coupling", "program": "dft", "known_error": "In our tests on 11 semiconductors with no atom heavier than tellurium, r²SCAN's split-off energies were typically 5% under the measured ones (in Carrier and Wei, arXiv:cond-mat/0403409), while its gaps are usually too narrow, and its spin splittings have had only one test against measurement (Sakano et al., arXiv:1205.3005)."}, "notes": ["The bands, and so the gap, were made self-consistent with spin–orbit coupling, with no atom moved.", "The crystal has an inversion, which with time reversal keeps every level twofold, so no band's spins are split.", "The remaining notes are on the crystal's structure and ground state.", "r²SCAN makes azides too stable beside N₂. So an azide can seem stable though the real one would release energy by giving off N₂.", "The gap in r²SCAN is typically 20 to 30% too narrow, by our tests."], "structure": {"cell": {"a": 5.887, "c": 7.416}, "sites": [["K", "4e", 0, 0, 0.2521], ["N", "2c", 0, 0.5, 0.5], ["N", "4h", 0.1411, 0.6411, 0.5], ["Br", "2d", 0, 0.5, 0]], "relaxed_in": "r²SCAN", "starting_structure": "a calculated one, made by putting other elements into a structure from the Materials Project or the Crystallography Open Database and relaxing it with the learned potential PET-OMat"}, "values": {"r²SCAN_gap_without_the_coupling_eV": 4.42, "r²SCAN_gap_with_the_coupling_eV": 4.43, "valence_top_at": "Z", "conduction_bottom_at": "Z", "valence_spin_splitting_meV": 0, "valence_spin_splitting_coefficient_α_eV_Å": 0, "conduction_spin_splitting_meV": 0, "conduction_spin_splitting_coefficient_α_eV_Å": 0}, "ground_state": {"method": "r²SCAN", "program": "dft", "energy_above_hull_meV_per_atom": 13, "magnetic_order": "none"}, "notes_on_the_results": {"notes": ["Without the coupling, neither edge is a threefold level that lies clear of the other bands, so no split-off energy is given."]}, "run_times": {"this_property": ["r²SCAN+SOC single point with band energies (12 atoms, 36 k-points, with a search for the band edges over many further k-points): 6 s on 16 vCPUs (AMD EPYC)."]}}